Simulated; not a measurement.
{"material": "amorphous C₅₁H₂₀Si₁₆N₁₃ at 2.572 g/cm³", "family": "covalent amorphous films", "design": {"base": "C", "second": "H", "second_percent": 20, "third": "Si", "third_percent": 16, "fourth": "N", "fourth_percent": 13, "packing": 91}, "nominal_atomic_percent": {"C": 51.0, "H": 20.0, "N": 13.0, "Si": 16.0}, "method": "One cell of this glass, which learned potentials quenched from the melt and DFT then relaxed. One cell's values scatter about the glass's. Springs hindered gas molecules from forming while it was hot, and where there is Si they also hinder any O from bonding to C or H. The density is an input. So fast a quench leaves far more dangling bonds than a real film has, and the composition may really crystallise or unmix. VASP then calculated the cells in r²SCAN+rVV10 at one k-point, without spin. A cell counts as relaxed if no force is over 0.15 eV/Å. A learned potential proposes how the ions follow a strain or a field, and directions in which it slides are pinned. That can leave one cell's modulus a fifth too high. The moduli are Voigt's averages, an upper bound. Neighbours are counted within 0.4 Å of the sum of their covalent radii but not across four-membered rings, and their means are over the atoms other than hydrogen. The mean bond length averages each kind of bond's median, and leaves out bonds to hydrogen. The formation energy is from the elements' crystals and molecules, whose runs had their own cutoff and k-meshes, with no correction. The electrons' responses are plain r²SCAN's. The spectrum is of independent electrons on a finer mesh, with the empty bands raised by HSE06's shift. The index is at 633 nm, from ε∞ in a finite field, with that spectrum's dispersion. A defect's absorption can pull a cell's index below √ε∞.", "check_against_measurements": {"summary": "Against measurements on deposited films, at their measured densities, this method's mean error, and its root-mean-square error in a change, were: Young's modulus 15% high and 31% (9 cases, and 4 with no value); index 31% high and 76% (10 cases, and 7 with no value); dielectric constant κ 4% low and 23% (13 cases, and 1 with no value). Over amorphous materials of all sorts, they were 1% high and 2% for 50 bond lengths, and 1% high and 13% for 53 coordination numbers. The index did no better than predicting no change. No formation energy or thermal conductivity was compared.", "properties": {"Young's modulus": {"bar": "missed, with an error in a change of 31%, against a bar of 22% and 143% for predicting no change", "least_change_taken_as_resolved": "37%"}, "dielectric constant κ": {"bar": "missed, with an error in a change of 23%, against a bar of 15% and 40% for predicting no change", "least_change_taken_as_resolved": "27%"}, "mean bond length": {"bar": "missed, with an error in a change of 2.7% among films, against a bar of 2% and 22% for predicting no change", "least_change_taken_as_resolved": "4%"}, "mean coordination number": {"bar": "missed, with an error in a change of 13% (15% among films), against a bar of 10% and 69% for predicting no change", "least_change_taken_as_resolved": "17%"}}, "failed": {"refractive index": "an error in a change of 76%, against a bar of 3.5% and 18% for predicting no change"}}, "caution": "Some of these results are doubtful; see the notes after them.", "atoms_in_the_cell": {"C": 59, "H": 23, "N": 15, "Si": 19}, "density_g_per_cm3": 2.572, "youngs_modulus_gpa": 244.951, "mean_coordination": 3.495, "mean_bond_length_angstrom": 1.635, "formation_energy_ev_per_atom": -0.004, "pressure_gpa": 7.39, "bulk_modulus_gpa": 171.948, "shear_modulus_gpa": 97.005, "hse06_gap_between_levels_at_gamma_ev": 0.556, "failures": ["It gave no response to a field. Its gap in r²SCAN is under 0.25 eV, which is too narrow for a finite field."], "structure_from_the_learned_potential": {"cubic_cell_side_angstrom": 9.84, "positions_angstrom": {"C": [[1.363, 4.142, 2.97], [2.458, 6.671, 1.527], [1.758, 0.365, 3.585], [6.432, 1.933, 7.165], [3.314, 2.339, 3.661], [1.026, 4.083, 6.251], [9.328, 9.027, 7.774], [6.368, 6.196, 4.289], [4.842, 4.275, 3.95], [0.022, 4.183, 5.265], [8.391, 1.204, 5.858], [5.996, 5.827, 6.661], [6.529, 5.571, 8.028], [4.591, 5.97, 6.772], [1.994, 1.854, 3.593], [2.625, 4.629, 3.097], [8.02, 1.903, 7.104], [9.081, 1.716, 4.79], [3.0, 7.28, 9.166], [3.447, 8.322, 0.074], [2.682, 6.145, 0.157], [6.781, 4.125, 8.281], [4.363, 1.476, 4.025], [6.857, 5.957, 5.643], [4.516, 3.537, 7.127], [7.114, 7.023, 3.281], [1.015, 2.874, 3.607], [2.811, 3.597, 0.001], [4.725, 9.415, 5.663], [1.39, 7.39, 7.153], [3.229, 8.032, 1.539], [1.661, 7.411, 5.621], [2.664, 8.43, 5.273], [5.78, 3.112, 7.968], [8.019, 3.833, 9.017], [1.296, 5.026, 7.19], [6.036, 3.408, 3.827], [8.783, 6.093, 7.264], [9.73, 2.925, 4.483], [0.427, 6.178, 7.558], [2.625, 5.289, 7.835], [5.11, 5.675, 3.875], [9.192, 5.492, 5.01], [3.057, 5.888, 2.621], [5.756, 1.885, 3.767], [3.898, 7.176, 6.857], [4.24, 6.421, 3.034], [4.57, 7.688, 2.299], [3.606, 3.755, 3.638], [8.258, 5.835, 6.051], [4.025, 0.282, 4.649], [2.745, 9.517, 4.444], [1.016, 8.712, 7.785], [7.813, 6.345, 8.338], [3.915, 4.875, 7.253], [3.894, 8.316, 6.01], [2.627, 4.972, 9.327], [7.256, 8.259, 0.437], [2.734, 6.891, 7.739]], "H": [[1.687, 3.229, 6.166], [9.229, 1.013, 3.99], [2.156, 6.441, 5.422], [6.431, 1.404, 4.476], [8.911, 3.974, 8.377], [5.431, 2.738, 8.943], [6.308, 8.097, 6.809], [5.781, 1.275, 0.094], [6.51, 9.07, 0.409], [3.773, 2.757, 7.261], [0.487, 6.226, 8.649], [5.736, 5.884, 8.724], [6.253, 2.275, 6.143], [3.648, 3.154, 9.299], [6.456, 9.209, 4.63], [4.859, 8.484, 2.992], [3.149, 3.648, 1.038], [8.323, 2.939, 6.972], [2.193, 1.062, 6.18], [1.214, 8.574, 8.847], [6.792, 3.617, 4.591], [4.836, 3.471, 6.085], [0.759, 0.096, 3.91]], "N": [[8.852, 8.445, 4.885], [8.48, 0.861, 9.821], [5.293, 0.729, 0.809], [7.034, 2.571, 1.412], [6.774, 8.888, 7.279], [3.888, 0.595, 8.13], [0.11, 6.86, 3.071], [0.386, 8.775, 1.218], [8.478, 4.389, 2.59], [7.691, 0.055, 2.521], [1.012, 1.555, 8.378], [6.581, 5.425, 1.083], [9.646, 5.782, 0.729], [2.448, 0.926, 0.769], [0.136, 2.881, 0.838]], "Si": [[7.814, 8.128, 8.549], [6.317, 7.073, 1.603], [0.107, 4.335, 1.726], [1.912, 9.518, 1.809], [0.165, 7.175, 4.713], [3.848, 0.25, 9.813], [8.073, 5.468, 0.087], [8.377, 9.291, 6.245], [8.562, 5.877, 3.36], [1.534, 2.238, 0.041], [8.579, 9.392, 1.103], [9.218, 0.962, 8.283], [6.868, 4.045, 2.218], [7.546, 8.715, 3.784], [0.629, 7.072, 1.521], [2.141, 0.483, 7.511], [5.393, 0.343, 7.157], [8.357, 2.492, 0.381], [6.375, 1.179, 2.136]]}}, "structure_relaxed_by_dft": {"cubic_cell_side_angstrom": 9.84, "positions_angstrom": {"C": [[1.343, 4.152, 3.026], [2.454, 6.671, 1.545], [1.759, 0.368, 3.597], [6.44, 1.938, 7.171], [3.322, 2.34, 3.631], [1.095, 4.112, 6.178], [9.338, 9.015, 7.778], [6.366, 6.21, 4.332], [4.851, 4.287, 3.943], [0.086, 4.206, 5.192], [8.384, 1.209, 5.857], [5.998, 5.823, 6.682], [6.488, 5.638, 8.074], [4.578, 5.936, 6.719], [2.012, 1.848, 3.548], [2.628, 4.635, 3.108], [8.022, 1.914, 7.107], [9.064, 1.718, 4.779], [3.006, 7.257, 9.184], [3.466, 8.302, 0.095], [2.703, 6.124, 0.183], [6.721, 4.172, 8.287], [4.363, 1.476, 4.042], [6.873, 5.944, 5.652], [4.506, 3.5, 7.067], [7.105, 7.013, 3.291], [1.016, 2.847, 3.582], [2.832, 3.571, 9.837], [4.74, 9.393, 5.65], [1.406, 7.371, 7.16], [3.221, 8.021, 1.552], [1.684, 7.392, 5.629], [2.669, 8.418, 5.283], [5.75, 3.112, 7.944], [7.982, 3.85, 9.001], [1.319, 5.011, 7.181], [6.044, 3.417, 3.833], [8.793, 6.082, 7.273], [9.737, 2.905, 4.444], [0.443, 6.159, 7.559], [2.65, 5.269, 7.852], [5.087, 5.692, 3.923], [9.204, 5.501, 5.007], [3.036, 5.9, 2.663], [5.76, 1.89, 3.798], [3.95, 7.178, 6.9], [4.214, 6.451, 3.102], [4.547, 7.709, 2.343], [3.619, 3.759, 3.61], [8.271, 5.83, 6.06], [4.018, 0.283, 4.659], [2.732, 9.52, 4.464], [1.021, 8.701, 7.783], [7.82, 6.354, 8.346], [3.89, 4.839, 7.166], [3.914, 8.296, 5.999], [2.665, 4.958, 9.341], [7.246, 8.252, 0.469], [2.758, 6.874, 7.759]], "H": [[1.776, 3.264, 6.093], [9.178, 1.008, 3.974], [2.16, 6.415, 5.414], [6.441, 1.393, 4.496], [8.899, 4.002, 8.397], [5.377, 2.741, 8.917], [6.302, 8.075, 6.869], [5.706, 1.378, 0.14], [6.509, 9.075, 0.44], [3.762, 2.712, 7.191], [0.508, 6.194, 8.651], [5.712, 6.039, 8.747], [6.249, 2.245, 6.135], [3.632, 3.101, 9.253], [6.472, 9.214, 4.653], [4.852, 8.531, 3.009], [3.209, 3.58, 1.027], [8.341, 2.949, 6.997], [2.229, 1.118, 6.173], [1.255, 8.603, 8.849], [6.811, 3.619, 4.596], [4.853, 3.414, 6.032], [0.745, 0.131, 3.921]], "N": [[8.858, 8.443, 4.895], [8.479, 0.865, 9.825], [5.294, 0.727, 0.814], [7.016, 2.571, 1.408], [6.768, 8.887, 7.307], [3.89, 0.572, 8.124], [0.105, 6.89, 3.068], [0.376, 8.781, 1.21], [8.466, 4.413, 2.559], [7.704, 0.067, 2.532], [1.018, 1.545, 8.366], [6.548, 5.418, 1.095], [9.655, 5.786, 0.718], [2.435, 0.9, 0.742], [0.126, 2.887, 0.813]], "Si": [[7.821, 8.135, 8.579], [6.285, 7.065, 1.624], [0.105, 4.329, 1.725], [1.904, 9.507, 1.813], [0.178, 7.178, 4.719], [3.857, 0.23, 9.814], [8.06, 5.469, 0.102], [8.371, 9.295, 6.251], [8.562, 5.892, 3.355], [1.53, 2.232, 0.032], [8.573, 9.398, 1.105], [9.219, 0.958, 8.281], [6.853, 4.047, 2.209], [7.548, 8.715, 3.794], [0.623, 7.078, 1.517], [2.145, 0.481, 7.489], [5.4, 0.336, 7.14], [8.328, 2.508, 0.354], [6.376, 1.18, 2.151]]}}, "notes_on_the_results": {"known_limit": "A later test found that the cells of amorphous C₅₁H₂₀Si₁₆N₁₃ at 2.572 g/cm³ (a packing of 91) have partly unmixed. On average, C is 69% of the atoms in a cell's richer half and 27% in the other, where a random mix would give about 59% and 43%. The means over the cells may therefore depend on their size, and needn't be a uniform film's. "}, "run_times": ["melt and quenches on learned NEPs in LAMMPS, and an anneal on PET-MAD-S 1.6, 6 runs (114 to 116 atoms): 7,680 to 7,791 s each on 4 vCPUs (AMD EPYC).", "r²SCAN+rVV10 relaxation in VASP, 6 runs (114 to 116 atoms): 301 to 735 s each on 16 vCPUs (AMD EPYC, Intel Xeon).", "r²SCAN response to a field in VASP, with no result, 3 runs: 59 to 3,439 s each on 16 vCPUs (AMD EPYC).", "r²SCAN+rVV10 elastic constants in VASP, 6 runs (114 to 116 atoms): 540 to 908 s each on 16 vCPUs (AMD EPYC, Intel Xeon).", "HSE06 levels in VASP, 4 runs (114 to 116 atoms): 82 to 105 s each on 16 vCPUs (AMD EPYC, Intel Xeon).", "r²SCAN optical spectrum in VASP, 4 runs (114 to 116 atoms): 194 to 467 s each on 16 vCPUs (AMD EPYC, Intel Xeon).", "r²SCAN response to a field in VASP (114 atoms): 1,104 s on 16 vCPUs (AMD EPYC).", "r²SCAN+rVV10 force constants in VASP (114 atoms): 446 s on 16 vCPUs (AMD EPYC)."]}